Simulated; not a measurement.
{"formula": "CsBiSnS3", "space_group": "P2_1/m", "property": "Bader charges", "method": {"name": "r²SCAN+rVV10, with Bader's analysis of the density", "program": "our DFT code", "known_error": "In our tests on over 100 crystals, our DFT code's and VASP's mean charges of an element differed by 0.01 e in the median, and by about 0.3 e at most, in perchlorates, where our DFT code's match a calculation with all the electrons."}, "notes": ["A Bader charge is not an oxidation state: in a salt it's usually smaller, and in an alloy it also counts how the atoms share the space.", "Our own script averages the atoms' charges, and gives any maximum of the density on a bond between two like atoms of a non-metal or metalloid to those atoms.", "The values leave out spin–orbit coupling.", "The remaining notes are on the crystal's structure and ground state.", "Without spin–orbit coupling, the gap in r²SCAN+rVV10 of a compound of Pb, Bi or Po can be far wider than the real one, as it is in PbTe and Bi₂Te₃.", "With spin–orbit coupling a gap in r²SCAN+rVV10 is usually too narrow, so it needn't be nearer the real one than the gap without."], "values": {"mean_charges_e": {"Cs": 0.82, "Bi": 1.38, "Sn": 0.87, "S": -1.02}, "mean_basin_volumes_Å3": {"Cs": 38.2, "Bi": 21.7, "Sn": 24.0, "S": 33.5}}, "structure": {"cell": {"a": 8.789, "b": 4.061, "c": 11.56, "beta": 111.32}, "sites": [["Cs", "2e", 0.2208, 0.25, 0.2615], ["Bi", "2e", 0.6268, 0.25, 0.1493], ["Sn", "2e", 0.1476, 0.25, 0.5593], ["S", "2e", 0.1283, 0.25, 0.7718], ["S", "2e", 0.6114, 0.25, 0.9086], ["S", "2e", 0.649, 0.25, 0.407]], "relaxed_in": "r²SCAN+rVV10", "starting_structure": "a calculated one from the Alexandria database"}, "ground_state": {"method": "r²SCAN+rVV10", "program": "our DFT code", "energy_above_hull_meV_per_atom": 34, "magnetic_order": "none"}, "notes_on_the_results": {"notes": ["The basins leave out 4% of the cell, where the density is under 0.001 electrons per bohr³."]}, "run_times": {"this_property": ["Our DFT code, r²SCAN+rVV10 single point with Bader charges (12 atoms, 120 k-points): 13 s on 16 vCPUs (Intel Xeon)."]}}